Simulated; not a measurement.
{"formula": "ZrPtAl", "space_group": "P-62m", "property": "Raman spectrum", "method": {"name": "harmonic modes at Γ, from force constants by perturbation theory in r²SCAN", "program": "The DFT code, with our own scripts for the modes and their symmetries", "known_error": "In our tests on 8 metals, half of 23 measured Raman lines were met within 2.1%, but three were 13 to 15% off."}, "notes": ["The lines' areas aren't calculated.", "The k-points can move a metal's low modes far: in our tests a denser mesh raised one by half in one metal, and made a large imaginary one real in another.", "The values leave out spin–orbit coupling."], "caution": "Some of these results are doubtful; see the notes after them.", "values": {"lines_allowed_by_symmetry": 10, "strongest_line_cm-1": null, "strongest_line_percent_of_area": null, "strongest_line_efficiency_1e-9_per_cm_per_sr": null, "total_efficiency_1e-9_per_cm_per_sr": null, "lines": [{"frequency_cm-1": 100, "symmetry": "E′", "kinetic_energy_and_motion": "Pt 94%"}, {"frequency_cm-1": 112, "symmetry": "E′", "kinetic_energy_and_motion": "Pt 96%"}, {"frequency_cm-1": 138, "symmetry": "E″", "kinetic_energy_and_motion": "Zr 99%"}, {"frequency_cm-1": 139, "symmetry": "E′", "kinetic_energy_and_motion": "Zr 71%, Pt 29%"}, {"frequency_cm-1": 140, "symmetry": "A1′", "kinetic_energy_and_motion": "Zr 96%"}, {"frequency_cm-1": 171, "symmetry": "E′", "kinetic_energy_and_motion": "Zr 84%"}, {"frequency_cm-1": 270, "symmetry": "E′", "kinetic_energy_and_motion": "Al 86%"}, {"frequency_cm-1": 280, "symmetry": "E″", "kinetic_energy_and_motion": "Al 99%"}, {"frequency_cm-1": 299, "symmetry": "E′", "kinetic_energy_and_motion": "Al 95%"}, {"frequency_cm-1": 341, "symmetry": "A1′", "kinetic_energy_and_motion": "Al 96%"}], "optical_modes_by_where_symmetry_allows_them": {"Raman": "2A1′ + 2E″", "infrared": "3A2″", "Raman and infrared": "6E′", "neither Raman nor infrared": "A1″ + 2A2′"}}, "structure": {"cell": {"a": 6.801, "c": 3.984}, "sites": [["Zr", "3f", 0.4145, 0, 0], ["Pt", "1a", 0, 0, 0], ["Pt", "2d", "1/3", "2/3", 0.5], ["Al", "3g", 0.7524, 0, 0.5]], "relaxed_in": "r²SCAN", "starting_structure": "a calculated one from the Materials Project"}, "ground_state": {"method": "r²SCAN", "program": "dft", "energy_above_hull_meV_per_atom": 0, "magnetic_order": "none"}, "notes_on_the_results": {"notes": ["In r²SCAN the crystal has no gap, so any laser would be in resonance.", "A separate calculation of its harmonic spectrum, by frozen waves, found no imaginary mode at its own wavevectors."]}, "run_times": {"this_property": ["r²SCAN DFPT Γ-point phonons with their ground state (9 atoms, 832 k-points): 10 min on 16 vCPUs (AMD EPYC)."]}}